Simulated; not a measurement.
{"formula": "Ba4IrSe", "space_group": "C2/m", "property": "optical response and colour of a metal", "method": {"name": "r²SCAN+rVV10", "program": "dft", "known_error": "In our tests on 21 metals, its reflectance near 633 nm missed the measured one by 4 percentage points in the median, but by 19 to 28 in copper, TiN and AuAl₂, and in an earlier test by 38 in VN."}, "notes": ["The spectrum is that of independent particles, without local fields or spin–orbit coupling. The free electrons' damping isn't calculated, but taken as 0.1 eV. The transitions between bands are smeared by 0.1 eV, and their lifetimes, which would smooth peaks and dips, are left out.", "A reflectance is a flat surface's at normal incidence, and the colour is that of its mirror reflection in daylight. They and ε are means over polarisations. The film is free-standing and has that mean ε, and the sunlight is AM1.5G. The sphere is far smaller than the wavelength, and a value for a range is a mean over photon energy.", "Local fields would change ε most for light polarised perpendicular to its layers.", "The lowest plasmon is taken as the first energy at which ε₁ rises through zero with an ε₂ under 2, or under 5 if that zero is sharp. The strongest peak of energy loss can lie far higher."], "values": {"unscreened_plasma_energy_of_free_electrons_eV": 1.66, "least_unscreened_plasma_energy_over_polarisations_eV": 1.16, "polarisation_of_plasmon_and_onset": "in the direction in which the crystal conducts best", "lowest_plasmon_eV": 7.7, "interband_onset_eV": null, "reflectance_percent": {"450 nm": 24, "550 nm": 22, "633 nm": 25, "650 nm": 26}, "permittivity_at_633_nm": {"ε1": 2.8, "ε2": 4.7}, "interband_ε2": {"0.5 eV": 24, "0.75 eV": 17, "1 eV": 10, "1.25 eV": 7.6, "1.5 eV": 4.2, "2 eV": 4.6, "3 eV": 5.1, "5 eV": 3.8}, "colour_CIELAB": {"L*": 55, "a*": 2, "b*": -2, "C*": 3}, "sunlight_absorbed_by_an_opaque_piece_percent": 68, "daylight_through_a_10_nm_film_percent": 62, "width_of_hyperbolic_range_eV": 0.0, "absorption_of_a_small_sphere_in_water_um2_per_um3": {"400 to 700 nm": 18, "700 to 1350 nm": 14}, "mean_interband_ε2_from_800_to_2500_nm": 11}, "structure": {"cell": {"a": 15.542, "b": 4.558, "c": 8.062, "beta": 101.07}, "sites": [["Ba", "4i", 0.1102, 0, 0.346], ["Ba", "4i", 0.3895, 0, 0.1174], ["Ir", "2a", 0, 0, 0], ["Se", "2d", 0, 0.5, 0.5]], "relaxed_in": "r²SCAN+rVV10", "starting_structure": "a calculated one from the Alexandria database"}, "ground_state": {"method": "r²SCAN+rVV10", "program": "dft", "energy_above_hull_meV_per_atom": 90, "magnetic_order": "none"}, "notes_on_the_results": {"notes": ["The free electrons' plasma energy is 1.66 eV (1.9 along b, 1.8 at 10° from c and 1.2 nearly perpendicular to the bc plane). The plasmon is given for light polarised in the direction in which the crystal conducts best. That polarisation's ε₁ first rises through zero at 1.48 eV, but with an ε₂ of 4.0 that is too damped to count as a plasmon. With such a loss a zero counts only if its width is under a fifth of its energy, and this one's width is 0.49 eV. The lowest zero that is sharp, or has little loss, is the plasmon at 7.70 eV.", "Up to 8 eV, the mean ε₂ of the transitions between bands has local peaks of 5.9 at 3.6 eV and 3.7 at 6.8 eV. For light polarised in the direction in which the crystal conducts best, the ε₂ of the transitions between bands is already over 1 at 0.3 eV, the lowest energy that is looked at, so no onset is given. A clear window, in which it stays under 1 just above the plasmon, is looked for only where the plasmon lies under 5 eV.", "Between 0.5 and 5 eV, a small sphere of it in water absorbs with its most prominent peak at 1.46 eV, where its cross-section for each volume is 21 μm² per μm³ and ε is −2.2 + 5.5i for the polarisation that absorbs most. By 5 eV that cross-section has risen further, to 71. The sphere's plasmon needs ε₁ near −3.5 and a small ε₂.", "From 0.3 eV, the lowest energy that is looked at, to 1.58 eV, ε₁ is negative for one polarisation and positive for another, and that is the widest of several such stretches. But to count as hyperbolic it has to be larger in size than ε₂ in both, and no such range is 0.05 eV wide. Within that stretch it comes nearest at 1.44 eV, where ε is −3.2 + 5.8i along a and 3.3 + 4.6i perpendicular to the ab plane."]}, "run_times": {"this_property": ["r²SCAN+rVV10 single point with independent-particle optics (6 atoms, 240 k-points, 120-point k-mesh for the optics, 135 bands, k·p interpolation between the k-points): 22 s on 16 vCPUs (AMD EPYC)."]}}